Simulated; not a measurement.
{"formula": "C4H14ClErO9", "space_group": "C2/c", "property": "band gap", "method": {"name": "HSE06, without phonons or spin–orbit coupling", "program": "our DFT code"}, "notes": ["HSE06's band edges were sought on its k-mesh, at points where the ground state's bands lie at or near their edges, and where its own levels pointed to a narrower gap. So a place that symmetry doesn't fix is usually taken from those bands, and is only rough.", "Real 4f levels can lie within the gap, and absorb light below it.", "Coordinates of k are in the reciprocal axes of the conventional cell.", "The remaining notes are on the crystal's structure and ground state.", "Er is calculated as trivalent, with its 4f electrons held in the core, so their moment and levels are left out. Its PAW file is pslibrary's, regenerated with an added f projector that was set by agreement with VASP."], "structure": {"cell": {"a": 12.992, "b": 11.396, "c": 7.671, "beta": 109.88}, "sites": [["Er", "4e", 0, 0.0566, 0.25], ["H", "8f", 0.0554, 0.3095, 0.3354], ["H", "8f", 0.0973, 0.4948, 0.4216], ["H", "8f", 0.095, 0.4111, 0.5808], ["H", "8f", 0.1595, 0.1308, 0.5934], ["H", "8f", 0.1711, 0.2905, 0.1001], ["H", "8f", 0.2348, 0.1095, 0.474], ["H", "8f", 0.2303, 0.3193, 0.8201], ["C", "8f", 0.1351, 0.1335, 0.9481], ["C", "8f", 0.2164, 0.2237, 0.0538], ["O", "4e", 0, 0.2592, 0.25], ["O", "8f", 0.0701, 0.0885, 0.0212], ["O", "8f", 0.1319, 0.0967, 0.7915], ["O", "8f", 0.131, 0.4235, 0.4887], ["O", "8f", 0.1603, 0.1322, 0.4661], ["Cl", "4e", 0, 0.6273, 0.25]], "relaxed_in": "r²SCAN+rVV10", "starting_structure": "a measured one from the Crystallography Open Database"}, "values": {"band_gap_eV": 6.95, "gap_type": "indirect, but nearly direct", "valence_top_at": "near k = (0.33, 0, 0.33)", "conduction_bottom_at": "Γ", "least_direct_gap_eV": 6.97, "least_direct_gap_at": "Γ"}, "ground_state": {"method": "r²SCAN+rVV10", "program": "our DFT code", "energy_above_hull_meV_per_atom": 39, "band_gap_eV": 5.66, "magnetic_order_without_4f_moments": "none"}, "notes_on_the_results": {"on_the_method": {"known_error": "In our tests on 19 crystals other than halides to which it gave over 6 eV, HSE06 missed the measured gap, mostly an edge of absorption, by 0.65 eV on average, and was usually too narrow."}}, "run_times": {"this_property": ["Our DFT code, HSE06 single point with band energies (58 atoms, 12 k-points, bands at 3 k-points): 2.6 min on 16 vCPUs (AMD EPYC)."]}}